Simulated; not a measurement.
{"formula": "Y4TaN5", "space_group": "I4", "property": "Bader charges", "method": {"name": "r²SCAN, with Bader's analysis of the density", "program": "our DFT code", "known_error": "In our tests on over 100 crystals, our DFT code's and VASP's mean charges of an element differed by 0.01 e in the median, and by about 0.3 e at most, in perchlorates, where our DFT code's match a calculation with all the electrons."}, "notes": ["Sites are numbered by element in the order of the structure's list, and are given only where an element's atoms differ by 0.05 e or more.", "A Bader charge is not an oxidation state: in a salt it's usually smaller, and in an alloy it also counts how the atoms share the space.", "Our own script averages the atoms' charges, and gives any maximum of the density on a bond between two like atoms of a non-metal or metalloid to those atoms.", "Electrons between the atoms, as in an electride, count as an atom's unless the density has a maximum there.", "The values leave out spin–orbit coupling."], "structure": {"cell": {"a": 7.504, "c": 4.861}, "sites": [["Y", "8c", 0.1013, 0.3013, 0], ["Ta", "2a", 0, 0, 0.4609], ["N", "2a", 0, 0, 0.0496], ["N", "8c", 0.0927, 0.2769, 0.4968]], "relaxed_in": "r²SCAN", "starting_structure": "a calculated one from the Alexandria database"}, "values": {"mean_charges_e": {"Y": 1.84, "Ta": 2.27, "N": -1.93}, "charges_of_unlike_sites_e": {"N1": -1.84, "N2": -1.95}, "mean_basin_volumes_Å3": {"Y": 13.0, "Ta": 11.8, "N": 14.6}}, "ground_state": {"method": "r²SCAN", "program": "our DFT code", "energy_above_hull_meV_per_atom": 63, "magnetic_order": "none"}, "run_times": {"this_property": ["Our DFT code, r²SCAN single point with Bader charges (10 atoms, 640 k-points): 26 s on 4 vCPUs (Intel Xeon)."]}}